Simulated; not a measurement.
{"defect": "interstitial Na", "place": "4.8 Å into the amorphous Si₃N₄ from interface 2, Si₃N₄ under SiO₂", "stack": "SiO₂ on Si₃N₄", "series": ["interstitial Na in a stack of SiO₂ on Si₃N₄, by its depth at interface 2, Si₃N₄ under SiO₂"], "model": "The clean cell has 264 atoms and is 11.3 × 11.3 Å in the plane. It repeats 14 Å of amorphous Si₃N₄ and 12 Å of amorphous SiO₂, with no vacuum. The two glasses are one small, fully bonded network, of about 2.8 g/cm³ in the nitride and 2.3 in the oxide. 7% of the nitride's atoms are H, which its band edges and permittivity leave out. The cell is one of 48 networks that were annealed by switching bonds under a model of springs, with 11 H atoms on chosen sorts of site. The learned potential PET-MAD relaxed the lowest, and r²SCAN chose among eight for a low energy, a clean gap and a usual density. The cell was aged until 47 anneals and pushes with PET-MAD proposed nothing that r²SCAN put 0.01 eV lower. r²SCAN then relaxed its atoms and its period. A real interface has many local structures, and this is only one.", "method": "Plane-wave PAW DFT in our DFT code, with waves that fade out about a cutoff of 510 eV and end at 561, the one k-point (¼, ¼, ¼) and 0.01 eV of Gaussian smearing. The meta-GGA r²SCAN and the screened hybrid HSE06 each relaxed all the atoms, at a fixed lattice. The learned potential PET-MAD, which knows no charge, relaxed 86 starts near this site and proposed 25 forms. Rough neutral single points, and then the relaxed states' orbitals, suggested which charges could be stable with the Fermi level between about -0.2 and 4.7 eV on HSE06's scale below. No charge past ±4 was tried, nor past ±2 in a cell that differs from the clean one only by an O atom or an added H. r²SCAN relaxed the likeliest forms, and some that were built by rule, with the charge +1 or 0. In each charge that it held, it also relaxed any new form among the lowest two that another learned potential found from those forms and 32 or more distortions. That search had two rounds, whose starts and forms are counted together, repeats included. The second had more and other distortions, and handed up to twice as many forms to r²SCAN. HSE06 relaxed the lowest of them and further starts, with the charge +1 or 0. Each charge's lowest state was then solved again, in every functional, with a free spin and a search for lower electronic states. A charge counts only if it stays at the defect. Its periodic images are removed by this study's own solution of Komsa and Pasquarello's model, with a Gaussian charge and a fitted dipole between layers of calculated permittivity, lined up at the far atoms. As a check, HSE06 relaxed each state again in a cell of twice the area, without that search. A layer's band edges are calculated apart, in the same functional on a k-mesh, and lined up by the potential at its inner atoms. They are the bulk material's, and lack a thin layer's confinement, though a monolayer's are those of the lone sheet. A crystal's have r²SCAN's shift from spin–orbit coupling, which nothing else has, and a glass's lie in the tails of its bands. No energy has vibrations or temperature.", "known_errors": "Against 10 measured levels of dangling bonds at Si and SiC under SiO₂, HSE06 was 0.58 eV off on average (28% of the gap). That failed our check, as it did no better between like cases than predicting no change. On Si its +1/0 levels were on average 0.31 eV too low (28%), and its 0/−1 levels 0.13 eV too high (12%). On SiC those of a C adatom over a second-layer C, which may not be the measured centre, were 2.01 eV too high (62%). Against 46 measured levels of main-group defects in bulk crystals, placed in the middle of such stacks' channels, HSE06 gave a value for 43, and was 0.13 eV off on average (7% of the gap). That missed our marks, but beat predicting no change between like cases. Against 24 measured levels of transition metals placed likewise, HSE06 was 0.18 eV off on average (13% of the gap). That passed our check. Against 9 measured levels in insulators, which are less surely assigned, HSE06 gave a value for 7, and was 0.54 eV off on average (8% of the insulator's calculated gap), mostly too low. That missed our marks, but beat predicting no change between like cases. Against 36 measured valence offsets at insulators, HSE06 was 0.73 eV off on average (36% of their size), mostly too low. That missed our marks, but beat predicting no change between like cases. HSE06's isotropic hyperfine couplings were a median of 22% from 9 measured ones. That missed our marks, but beat predicting no change between like cases. This stack's HSE06 barrier for holes from amorphous Si₃N₄ into amorphous SiO₂, as a mean over its interfaces, is 0.28 eV (11%) under one laboratory's measurement. At the nitride's K centre (a dangling bond on Si with three N behind it), HSE06 had the neutral's spin on that Si, as measured, at 6 of 6 sites, and the measured negative U at 2 of 6 sites (with no value at 1). The mean of its two levels was 1.22 eV too low (27% of the gap). This is no independent check. A 4×4 k-mesh moved r²SCAN's formation energies of seven defects by up to 0.03 eV (about 1%) in a stack on Si that is 12 Å wide, and a Si vacancy's by 0.18 eV (about 5%) in one of 11 Å. The search for forms had one round unless the method says two, and it can miss a lower one, above all in a glass. After one round, a harder search put some charge over 0.1 eV lower in r²SCAN in 18 of 70 random defects, by 0.55 eV on average (19% of those formation energies) and up to 1.3. After two, a third round did so in 8 of 50 others, by 0.47 eV on average (23% of those formation energies) and up to 1.0. A state with fewer than two unpaired electrons had our DFT code's light search for lower electronic states, and its standard one lowered none of 180 such states. In 139 defects, VASP's r²SCAN levels on the same structures differed by 0.02 eV on average (0.8% of the first layer's HSE06 gap).", "notes": ["None of the other charges that were tried gave HSE06 a deep level in that range. This cell can't show a shallow level."], "conventions": "Edges, levels and orbitals count from each functional's own valence edge of amorphous Si₃N₄, where that layer comes nearest to the defect. A formation energy has the Fermi level there, and exchanges atoms with bcc Na. A solid element has its r²SCAN structure, a dense k-mesh, and no spin unless it's Cr, Mn, Fe, Co or Ni. A hybrid's energy for a metal is a doubtful zero, as the program often warned there of an unstable state, and its search lowered Co and Ni by 0.1 to 0.3 eV an atom. Atoms keep their numbers in the clean stack. The near atoms' places count from the defect's centre, with z across the layers. Each is at its periodic image nearest that, so a bond may cross the cell's edge. An IAO charge is an atom's charge in our DFT code's intrinsic atomic orbitals.", "band_edges_eV": {"HSE06": {"amorphous Si₃N₄": {"valence": 0.0, "conduction": 4.44}, "amorphous SiO₂": {"valence": -2.34, "conduction": 5.13}}, "HISS": {"amorphous Si₃N₄": {"valence": 0.0, "conduction": 5.27}, "amorphous SiO₂": {"valence": -2.55, "conduction": 5.99}}, "TASK": {"amorphous Si₃N₄": {"valence": 0.0, "conduction": 4.51}, "amorphous SiO₂": {"valence": -2.29, "conduction": 6.21}}, "r²SCAN": {"amorphous Si₃N₄": {"valence": 0.0, "conduction": 3.55}, "amorphous SiO₂": {"valence": -2.11, "conduction": 4.25}}}, "lowest held charges as the Fermi level rises through the gap of amorphous Si₃N₄": {"HSE06": ["+1"], "HISS": ["+1"], "TASK": ["+1"], "r²SCAN": ["+1"]}, "charge_states": [{"charge": "+1", "formation_energy_eV": {"HSE06": -3.62, "HISS": -4.2, "r²SCAN": -3.16}, "in_HSE06": {"net_spin_moment_mu_B": 0, "atoms": [{"atom": "Na265", "bonds_angstrom": {"H91": 2.24, "N9": 2.479, "N26": 2.529, "N60": 2.671}, "bond_angles_degrees": [86.5, 89.2, 102.8, 107.4, 113.6, 156.0], "iao_charge": 0.81}], "new_bonds_angstrom": {"N9–Na265": 2.48, "N26–Na265": 2.53, "N60–Na265": 2.67, "H91–Na265": 2.24}, "largest_move_of_a_host_atom_angstrom": {"within 5 Å": 0.06, "beyond": 0.05}, "included_correction_for_periodic_images_eV": 0.14, "near_atoms_angstrom": {"Na265": [0.0, 0.0, 0.0], "H91": [-1.27, 0.75, 1.69], "N9": [-1.55, 0.08, -1.93], "N26": [0.04, -2.52, -0.19], "N60": [2.11, 0.73, 1.47], "N65": [-1.71, -1.66, 1.75], "N70": [0.89, -0.78, 2.93], "Si121": [-1.55, -2.78, 0.39], "Si147": [-1.75, -1.57, -2.41], "Si185": [1.2, 0.95, 3.0], "Si131": [2.52, -0.87, 2.13], "N50": [2.47, -2.16, 1.06], "Si168": [1.0, -3.1, 1.16], "N8": [-0.14, -1.99, -2.93], "Si90": [-2.56, 1.2, 2.23], "Si157": [0.62, -3.04, -1.82], "N86": [-2.37, -2.5, -1.09]}}, "change of HSE06's formation energy in a cell of twice the area, eV": 0.0, "higher_forms_without_the_electronic_search": {"r²SCAN": [{"eV_higher": 0.82, "net_spin_moment_mu_B": 0, "new_bonds_angstrom": {"N4–Na265": 2.36, "N88–Na265": 2.37, "H95–Na265": 2.26}}, {"eV_higher": 2.14, "net_spin_moment_mu_B": 0, "new_bonds_angstrom": {"N2–Na265": 2.74, "N27–Na265": 2.29, "N40–Na265": 2.73, "N50–Na265": 2.29, "N54–Na265": 2.46, "H85–Na265": 2.18}}]}}], "charges_tried_and_not_held": {"HSE06": {"0": "the charge or a change of bonds went elsewhere in the stack"}, "r²SCAN": {"0": "the charge or a change of bonds went elsewhere in the stack"}}, "agreement_of_the_functionals": {"formation_energies_of_one_sign": "1 of 1"}, "run_times": ["r²SCAN relaxation in our DFT code (264 atoms): 37 s on 16 vCPUs (AMD EPYC).", "search of the defect's forms with the learned potential PET-MAD, 2 runs (265 atoms): 963 to 1,249 s each on 16 vCPUs (AMD EPYC).", "r²SCAN single point with a search for lower states in our DFT code (264 atoms): 89 s on 16 vCPUs (AMD EPYC).", "r²SCAN rough single points on the proposed forms in our DFT code, 7 runs (265 atoms): 39 to 186 s each on 16 vCPUs (AMD EPYC 9755, Intel Xeon 6975P-C).", "r²SCAN relaxation in our DFT code, 9 runs (265 atoms): 11 to 28 s each on one H100.", "relaxations with a learned potential, and not DFT, 2 runs (265 atoms): 10 to 17 s each on one shared H100.", "r²SCAN single point with a search for lower states in our DFT code, 2 runs (265 atoms): 11 to 13 s each on one H100.", "HSE06 relaxation in our DFT code (264 atoms): 22 s on one H200.", "HSE06 single point with a search for lower states in our DFT code (264 atoms): 29 s on one H200.", "HSE06 relaxation in our DFT code, 3 runs (265 to 529 atoms): 14 to 31 s each on one H100.", "HSE06 single point with a search for lower states in our DFT code (265 atoms): 30 s on one H100.", "HISS single point with a search for lower states in our DFT code (265 atoms): 64 s on one H100.", "HISS single point with a search for lower states in our DFT code (264 atoms): 62 s on one H200.", "TASK single point with a search for lower states in our DFT code (265 atoms): 19 s on one H100.", "TASK single point with a search for lower states in our DFT code (264 atoms): 92 s on 16 vCPUs (AMD EPYC).", "HSE06 relaxation in our DFT code (528 atoms): 490 s on 60 vCPUs (Intel Xeon)."]}